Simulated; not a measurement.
{"formula": "La3Te4", "space_group": "I-43d", "property": "sound speeds, the Debye temperature, and rough estimates of the thermal conductivity", "method": {"name": "Christoffel's equation for sound, starting from the crystal as relaxed in LDA", "program": "dft", "run_in": "LDA", "by_quantity": ["Debye temperature, longitudinal speed of sound, transverse speed of sound: LDA, from the elastic constants"], "in_general": "The elastic constants, from strained cells in the ground state's own method, give the speeds and the Debye temperature. Cahill's model gives the conductivity of a glass, and Slack's formula a rough one for the crystal, with no scattering calculated and the anharmonicity guessed from Poisson's ratio. In our test on 51 measured crystals, with r²SCAN's elastic constants, Slack's was typically off by a factor of 2.6, either way. The ground state's own program gives the stresses. Our own scripts fit the elastic constants to them, and apply the published formulas."}, "values": {"longitudinal_sound_speed_of_a_polycrystal_in_km/s": 3.8, "shear_sound_speed_of_a_polycrystal_in_km/s": 2.08, "Debye_mean_of_the_sound_speeds_in_km/s": 2.31, "highest_sound_speed_in_any_direction_in_km/s": 3.97, "lowest_sound_speed_in_any_direction_in_km/s": 1.94, "acoustic_impedance_of_a_polycrystal_in_MRayl": 27.8, "Debye_temperature_from_the_elastic_constants_in_K": 221, "least_lattice_thermal_conductivity_at_300_K_by_Cahill's_model_in_W/(m_K)": 0.44, "lattice_thermal_conductivity_at_300_K_by_Slack's_formula_in_W/(m_K)": null}, "structure": {"cell": {"a": 9.45}, "sites": [["La", "12a", 0.375, 0, 0.25], ["Te", "16c", 0.0775, 0.0775, 0.0775]], "relaxed_in": "LDA", "starting_structure": "a measured one from the Crystallography Open Database"}, "notes_on_the_results": {"notes": ["Sound, from the elastic constants by the DFT code's LDA: in a polycrystal 3.80 km/s lengthwise and 2.08 in shear, from a bulk modulus of 63.7 GPa, a shear modulus of 31.5 GPa and a density of 7.30 g/cm³. Its acoustic impedance is 27.8 MRayl.", "The three waves' speeds in km/s are 3.97, 1.94 and 1.94 along a. Over all directions they range from 1.94 to 3.97.", "Debye temperature: 221 K, from a mean speed of 2.31 km/s, which is over the single crystal's directions and weights the slowest waves most.", "Cahill's model gives 0.44 W/(m K) at 300 K for the conductivity that its lattice would have as a glass, which is roughly the least that it could have.", "In LDA it is a metal, whose electrons carry and scatter heat, so Slack's estimate is left out."]}, "run_times": {"this_calculation": ["LDA relaxation in a fixed cell for the elastic constants, 2 runs (14 atoms, 9×9×9 k-mesh, 5 steps): 2.8 to 6.7 min each on 16 vCPUs."]}}